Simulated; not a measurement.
{"formula": "ZrNi9Sn2", "space_group": "P4/mmm", "property": "Mössbauer parameters", "of": {"nucleus": "119Sn"}, "method": {"name": "r²SCAN", "program": "dft", "known_error": "In our tests its isomer shifts missed 27 measured ones by 0.12 mm/s on average, and its splittings were typically a quarter off, and too large for tin(II)."}, "notes": ["The parameters are for atoms at rest. Velocities are for the γ ray of 23.87 keV. The splitting has the sign of eQVzz, for the excited level's tabulated quadrupole moment Q of −132 mb (Stone, IAEA, INDC(NDS)-0833, 2021).", "The isomer shift is against CaSnO₃ or SnO₂, from the density at the nucleus by a straight line that is fitted to the measured shifts of 27 sites. How well it ranks similar crystals hasn't been tested.", "Spin–orbit coupling is left out, which can move the gradients at and beside Sn. In our tests it moved some heavy elements' by next to nothing, and Bi's in Bi₂Se₃ by over half."], "values": {"sites": {"Sn": {"isomer_shift_mm_per_s": 1.39, "quadrupole_splitting_mm_per_s": -0.04, "Vzz_1e21_V_per_m2": 0.44, "asymmetry": 0, "Vzz_axis": "along c"}}}, "structure": {"cell": {"a": 3.708, "c": 11.023}, "sites": [["Zr", "1a", 0, 0, 0], ["Ni", "1c", 0.5, 0.5, 0], ["Ni", "2e", 0, 0.5, 0.5], ["Ni", "2h", 0.5, 0.5, 0.3355], ["Ni", "4i", 0, 0.5, 0.1676], ["Sn", "2g", 0, 0, 0.3337]], "relaxed_in": "r²SCAN", "starting_structure": "a calculated one from the Alexandria database"}, "ground_state": {"method": "r²SCAN", "program": "dft", "energy_above_hull_meV_per_atom": 12, "magnetic_order": "none"}, "notes_on_the_results": {"notes": ["By Löwdin's projections, Sn's valence shell holds 1.46 s and 3.06 p electrons, of which the p orbital along the axis of Vzz holds 1.02 electrons, and the two across it 1.02 each on average. These counts move charge from anions to cations, so they compare only between sites with like neighbours, and to about 0.03 electron. In our tests an imbalance of under 0.2 electron followed the gradient poorly. In a few test crystals an s electron was worth about +3.6 mm/s of shift, and a p electron −0.4."]}, "run_times": {"this_property": ["r²SCAN single point with electric field gradients (12 atoms, 1,152 k-points): 21 s on 16 vCPUs (AMD EPYC).", "r²SCAN single point with electric field gradients (12 atoms, 588 k-points): 42 s on 4 vCPUs (AMD EPYC).", "r²SCAN single point (12 atoms, 588 k-points): 48 s on 4 vCPUs (AMD EPYC).", "Together these used 12 vCPU-minutes."]}}